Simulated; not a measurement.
{"fragment": "RuH2(PF3)2", "formula": "RuP2H2F6", "covered_by": "Al*, 8 in the cell, or 7.4 a nm²", "face": "RuAl(100)", "about": "Part of a network of reactions for the thermal atomic layer deposition of RuAl on itself. The slab was cut from the crystal at rev-vdW-DF2's lattice (a = 2.993 Å), and is 8.8 Å thick, with its lowest 57% of atoms held and Al outermost. In rev-vdW-DF2 it had the lowest surface energy of 8 endings of 5 low-index faces that aren't polar, each in its smallest cell, at chemical potentials midway between those of the film's equilibria with its two neighbouring solids. In rev-vdW-DF2's tests of this slab with Cl, CO and an adatom, a finer k-mesh than the energies' moved an energy of adsorption by up to 0.02 eV (0.9%), a wider cell (where the site was the same) by 0.02 eV (0.9%), and more held layers by 0.02 eV (1.2%), where the percentages are of those energies' mean size.", "method": "Plane-wave PAW DFT in our DFT code. rev-vdW-DF2 made the structures and vibrations, from starts that learned potentials proposed, and r²SCAN+rVV10, optB88-vdW and RPBE are single points on those structures. optB88-vdW is close kin to rev-vdW-DF2, so their agreement shows little. RPBE has no dispersion, so it binds large fragments too weakly, to the slab and to each other. A star marks what is adsorbed. Energies are electronic, with no zero-point energy unless they say so. PET-MAD ran with D3 dispersion. The slab is Al48Ru36, with its lowest 48 atoms held, in a cell of 1.07 nm² by 27.5 Å, with a dipole correction. Its k-mesh is 2×2 shifted for structures and 3×3 for energies, which are extrapolated from a Gaussian smearing of 0.2 eV. Each energy had a search for lower electronic states. rev-vdW-DF2's also tested for a magnet, and the other methods have spin only where it found one. In a bond or a structure the slab's atoms are marked (s) and the layer's (l), and z is from the slab's highest atom under the layer alone. Atoms count as bonded within 1.22 times the sum of their covalent radii plus 0.1 Å, and hollows of different stacking aren't told apart. Wavenumbers are with the slab held still, so by the reduced mass the stretch of a bond to one of its atoms is too low, by up to about half where that atom is much the lighter. The layer is held still too, so the stretch of a heavy atom's bond to one of its light atoms can be several times too low. The layer serves as the surface. Its atoms stay near their places in the lowest arrangement found in which all touch the slab, and none of the slab's moves by over about 1.8 Å. Each energy is taken against that layer alone. Whatever the equation names is added to the whole layer. Whether such a layer would form, or last at a process's temperature, isn't tested here.", "the_layer_alone_in_rev-vdW-DF2": {"copies_by_their_bonds": {"Al to 4 Al": 4, "Al to 4 Al and 1 Ru": 4}, "contacts_of_bonding_length_between_copies": {"Al–Al": 12}}, "known_errors": ["Against 9 binding energies of H, O and small molecules on Ru, Rh and Ir, derived from measurements, the mean absolute error was 0.33 eV (29% of the mean size) in rev-vdW-DF2, 0.49 (43%) in r²SCAN+rVV10, 0.33 (29%) in optB88-vdW and 0.29 (25%) in RPBE. In rev-vdW-DF2, all of them were too strong. RPBE's error is mostly that of NH₃ and two alkanes, which it binds too weakly or not at all. In rev-vdW-DF2, 7 differences between them of over 0.2 eV (0.61 on average) were 25% off, and 100% had the right sign. So rev-vdW-DF2 missed our pass mark (0.2 eV and 25%, with differences under 50% off and 85% right in sign). Trends between faces are barely tested. No measured case had a halogen, a precursor or a large ligand, or was on Mo or a compound.", "In all 26 whole reactions that were checked against tabulated enthalpies (of metal halides, carbonyls and RuO₄), all four methods put the way from the gaseous precursor to the film too far uphill, by a mean 1.6 to 1.9 eV a molecule (47% to 57% of the mean size). Their spread doesn't show this error, and how it's shared among the steps is unknown.", "That check is of clean faces. Among spectators only two values were checked, water's binding among O on Ru and CO's barrier to burning among O on Rh (with 0.44 of a layer, against the measured 0.5), and the mean absolute error was 0.18 eV (20% of the mean size) in rev-vdW-DF2, 0.33 (37%) in r²SCAN+rVV10, 0.18 (21%) in optB88-vdW and 0.27 (30%) in RPBE. These are too few for a pass.", "A lower arrangement may exist. A fragment that is no step's reactant has seldom had such a start.", "Of 161 random states and tops on covered faces, a search twice as long from another seed found one lower by over 0.1 eV for 29 (18%), by 1.12 eV at most, and only a higher one for 25. It found one for 1 of the 2 that had none.", "In 14 random cases with no spin in the narrower cells, VASP's r²SCAN+rVV10 gave the saddles' heights over their two ends within 0.008 eV of this program's on average (1.0% of their mean size), and 0.04 eV at worst."], "search": "The learned potential PET-MAD relaxed 112 starts, and then 96 changes to the lowest. Another learned potential relaxed the lowest again, with more starts. DFT relaxed 5 of the proposed structures.", "reaction": "Ru(solid) + 6 HF(g) + 2 PH3(g) → RuH2(PF3)2* + 5 H2(g)", "its_energy_eV": {"covered": {"rev-vdW-DF2": -6.36, "r²SCAN+rVV10": -7.19, "optB88-vdW": -6.7, "RPBE": -4.69, "range": "2.50 eV, 40% of their mean size (0.83 eV without RPBE)", "signs": "agree"}, "clean": {"rev-vdW-DF2": -6.82, "r²SCAN+rVV10": -7.46, "optB88-vdW": -7.18, "RPBE": -5.26}}, "rise_from_the_clean_face_eV": {"rev-vdW-DF2": 0.47, "r²SCAN+rVV10": 0.26, "optB88-vdW": 0.48, "RPBE": 0.58, "range": "0.32 eV, 72% of their mean size (0.22 eV without RPBE)", "signs": "agree"}, "in_rev-vdW-DF2": {"bonded": "Ru to 4 Al; H to 1 Al (×2)", "bonded_on_the_clean_face": "Ru to 4 Al and 1 Ru; H to 1 Al (×2)", "bonds_to_the_slab_Å": {"Ru1–Al(l)": [2.56, 2.6, 2.6], "Ru1–Al(s)": [2.87], "H10–Al(l)": [1.81], "H11–Al(l)": [2.0]}, "own_bonds_Å": {"Ru1–P3": 2.22, "F2–P3": 1.58, "P3–F4": 1.58, "P3–F5": 1.58, "Ru1–P7": 2.22, "F6–P7": 1.62, "P7–F8": 1.58, "P7–F9": 1.58, "Ru1–H10": 1.7, "Ru1–H11": 1.68}, "bader_charge_e": -2.17, "bader_charges_e": {"Ru1": -1.15, "F2": -0.8, "P3": 2.35, "F4": -0.8, "F5": -0.79, "F6": -0.85, "P7": 2.26, "F8": -0.8, "F9": -0.8}, "work_function_eV": {"the_layer_alone": 4.17, "with_it": 4.74}, "wavenumbers_cm-1": "24 28 30 37 49 72 88 115 133 191 193 208 249 275 287 343 346 356 371 484 496 521 603 671 696 794 807 810 821 840 1064 1674 1708", "structure_Å": "Ru1 0.00 0.00 3.06; F2 -1.12 -2.32 5.07; P3 -0.90 -0.76 4.94; F4 -2.33 -0.30 5.43; F5 -0.15 -0.56 6.32; F6 -0.83 3.29 2.40; P7 -0.55 2.10 3.48; F8 0.48 2.94 4.33; F9 -1.83 2.42 4.36; H10 0.78 -1.50 3.14; H11 1.49 0.35 3.74; Al(s) -0.05 0.21 0.19; Al(l) -2.29 -0.35 1.85; Al(l) 0.05 -2.17 1.63; Al(l) 2.21 0.59 1.89"}, "doubts": ["Some of these results are doubtful; see the notes after them."], "notes_on_the_results": {"doubts": ["In rev-vdW-DF2 1 of 4 starts of RuH2(PF3)2* on the clean face didn't stay as they were. The lowest of those became RuH2(PF2)(PF3)* + F*, 0.38 eV below the given state, which may be short-lived."]}, "run_times": ["a search for a fragment's layers with the learned potential PET-MAD (108 atoms): 731 s on 16 vCPUs (AMD EPYC).", "anneals by molecular dynamics, and relaxations with a learned potential, and not DFT (92 atoms): 118 s on one shared H100.", "relaxations with a learned potential, and not DFT, 2 runs (92 to 103 atoms): 1 to 34 s each on one shared H100.", "rev-vdW-DF2 relaxation of a slab in our DFT code, 10 runs (92 to 103 atoms): 37 to 598 s each on 16 vCPUs (AMD EPYC, Intel Xeon).", "rev-vdW-DF2 single point on a slab in our DFT code, with a search for lower electronic states, 4 runs (92 to 103 atoms): 19 to 991 s each on 16 vCPUs (AMD EPYC, Intel Xeon).", "a search for a fragment's poses with the learned potential PET-MAD (103 atoms): 1,007 s on 16 vCPUs (Intel Xeon).", "r²SCAN+rVV10 single point on a slab in our DFT code, with a search for lower electronic states, 2 runs (92 to 103 atoms): 193 to 200 s each on 16 vCPUs (AMD EPYC, Intel Xeon).", "optB88-vdW single point on a slab in our DFT code, with a search for lower electronic states, 2 runs (92 to 103 atoms): 39 to 40 s each on 16 vCPUs (AMD EPYC).", "RPBE single point on a slab in our DFT code, with a search for lower electronic states, 2 runs (92 to 103 atoms): 49 to 77 s each on 16 vCPUs (Intel Xeon).", "rev-vdW-DF2 force constants of an adsorbate by finite differences in our DFT code, 2 runs (103 atoms): 501 to 722 s each on 16 vCPUs (AMD EPYC, Intel Xeon)."]}